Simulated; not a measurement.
{"formula": "ZrSi2", "space_group": "Cmcm", "property": "the elastic constants, and the bulk, shear and Young's moduli", "method": {"name": "small strains, starting from the crystal as relaxed in vdW-DF3-opt2", "program": "VASP 6.6.1", "run_in": "vdW-DF3-opt2", "as_run": ["VASP strained the relaxed crystal, in vdW-DF3-opt2."], "in_general": "The cell is strained slightly along each independent direction, its atoms are relaxed, and the elastic constants are read from the stresses, in the ground state's own method and magnetic order. The moduli are Hill's means for a dense polycrystal at 0 K. They say how a perfect crystal gives at first, and nothing of when it yields or breaks. Our DFT code, VASP or ABINIT gives the forces and stresses, and our own scripts fit the constants to them. Outside our DFT code they also relax the atoms, and they correct VASP's stress for its cutoff."}, "notes": ["VASP strained the relaxed crystal, in vdW-DF3-opt2."], "values": {"bulk_modulus_in_GPa": 129, "shear_modulus_in_GPa": 98, "Young's_modulus_in_GPa": 234}, "structure": {"cell": {"a": 3.693, "b": 14.754, "c": 3.67}, "sites": [["Zr", "4c", 0, 0.1055, 0.25], ["Si", "4c", 0, 0.4466, 0.25], ["Si", "4c", 0, 0.7497, 0.25]], "relaxed_in": "vdW-DF3-opt2", "starting_structure": "a measured one from the Crystallography Open Database"}, "notes_on_the_results": {"notes": ["Elastic constants in GPa (atoms relaxed under strains of about 2%, x along a and y in the plane of a and b): C₁₁ = 240, C₁₂ = 78.4, C₁₃ = 88.9, C₂₂ = 188, C₂₃ = 67.7, C₃₃ = 282, C₄₄ = 107, C₅₅ = 128, C₆₆ = 110.", "A polycrystal, by Hill's mean: bulk modulus 129 GPa, shear modulus 97.8 GPa, Young's modulus 234 GPa, Poisson's ratio 0.20."]}, "run_times": {"this_calculation": ["The learned potential PET-OMat, finite-difference Hessian to precondition DFT's relaxation, 6 runs (6 atoms): 8 to 11 s each on 4 vCPUs (Intel Xeon), summing to 54 s.", "VASP, vdW-DF3-opt2 relaxation in a fixed cell for the elastic constants, 6 runs (6 atoms, 18×18×18 k-mesh, 3 steps): 18 to 72 min each on 16 vCPUs (AMD EPYC), summing to 4.9 h.", "Together these used 78 vCPU-hours."]}}